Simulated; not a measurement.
{"formula": "C15H10BF2N3O2", "space_group": "P-1", "property": "electric field gradients and quadrupole couplings", "method": {"name": "r²SCAN+rVV10", "program": "dft", "known_error": "In our tests on 74 crystals, 83 quadrupole couplings of various elements lay typically 10% from the measured ones, and within 25% four times in five, though small ones can be far off."}, "notes": ["The gradients are for atoms at rest. Vzz is the tensor's principal value of largest size. A coupling is the size of eQVzz/h, for the isotope's tabulated quadrupole moment Q (Stone, IAEA, INDC(NDS)-0833, 2021). A site's number counts its element's sites in the structure's order.", "Our tests had no ²H, and no ¹⁴N in a molecule. Where water or a CH₃, NH₃ or NH₄ group turns, a measured coupling is an average, and can be far smaller."], "caution": "Some of these results are doubtful; see the notes after them.", "structure": {"cell": {"a": 7.862, "b": 7.844, "c": 10.808, "alpha": 87.73, "beta": 83.81, "gamma": 73.02}, "sites": [["C", "2i", 0.0088, 0.0076, 0.2473], ["C", "2i", 0.044, 0.1942, 0.4216], ["C", "2i", 0.0438, 0.5764, 0.1429], ["C", "2i", 0.0634, 0.825, 0.2208], ["C", "2i", 0.1185, 0.0809, 0.3203], ["C", "2i", 0.1522, 0.2621, 0.4867], ["C", "2i", 0.1427, 0.8804, 0.8017], ["C", "2i", 0.1928, 0.5284, 0.2107], ["C", "2i", 0.2058, 0.6838, 0.2606], ["C", "2i", 0.217, 0.6936, 0.7961], ["C", "2i", 0.3029, 0.0362, 0.2857], ["C", "2i", 0.3343, 0.2154, 0.4495], ["C", "2i", 0.3537, 0.6476, 0.8731], ["C", "2i", 0.3619, 0.8066, 0.9239], ["C", "2i", 0.4117, 0.1026, 0.3502], ["H", "2i", 0.0108, 0.5087, 0.9065], ["H", "2i", 0.098, 0.7727, 0.5496], ["H", "2i", 0.0968, 0.3493, 0.5654], ["H", "2i", 0.1749, 0.6046, 0.7413], ["H", "2i", 0.2795, 0.3949, 0.2199], ["H", "2i", 0.3035, 0.6957, 0.3199], ["H", "2i", 0.361, 0.9517, 0.2065], ["H", "2i", 0.4381, 0.5153, 0.8905], ["H", "2i", 0.4523, 0.8258, 0.9873], ["H", "2i", 0.4459, 0.9307, 0.676], ["B", "2i", 0.208, 0.1451, 0.9073], ["O", "2i", 0.3814, 0.4015, 0.5943], ["O", "2i", 0.3879, 0.7696, 0.513], ["N", "2i", 0.0336, 0.247, 0.8516], ["N", "2i", 0.2367, 0.9459, 0.881], ["N", "2i", 0.4502, 0.288, 0.5149], ["F", "2i", 0.1954, 0.1752, 0.0343], ["F", "2i", 0.3505, 0.2013, 0.8489]], "relaxed_in": "r²SCAN+rVV10", "starting_structure": "a measured one from the Crystallography Open Database"}, "values": {"sites": {"C1": {"Vzz_1e21_V_per_m2": 3.79, "asymmetry": 0.13}, "C2": {"Vzz_1e21_V_per_m2": 3.11, "asymmetry": 0.22}, "C3": {"Vzz_1e21_V_per_m2": -2.84, "asymmetry": 0.84}, "C4": {"Vzz_1e21_V_per_m2": -1.88, "asymmetry": 0.46}, "C5": {"Vzz_1e21_V_per_m2": 2.76, "asymmetry": 0.49}, "C6": {"Vzz_1e21_V_per_m2": 3.22, "asymmetry": 0.22}, "C7": {"Vzz_1e21_V_per_m2": -1.9, "asymmetry": 0.5}, "C8": {"Vzz_1e21_V_per_m2": 2.09, "asymmetry": 0.3}, "C9": {"Vzz_1e21_V_per_m2": 2.8, "asymmetry": 0.4}, "C10": {"Vzz_1e21_V_per_m2": 2.84, "asymmetry": 0.31}, "C11": {"Vzz_1e21_V_per_m2": 3.25, "asymmetry": 0.23}, "C12": {"Vzz_1e21_V_per_m2": -3.12, "asymmetry": 0.6}, "C13": {"Vzz_1e21_V_per_m2": 2.01, "asymmetry": 0.33}, "C14": {"Vzz_1e21_V_per_m2": -2.8, "asymmetry": 0.8}, "C15": {"Vzz_1e21_V_per_m2": 3.26, "asymmetry": 0.25}, "H1": {"Vzz_1e21_V_per_m2": 2.91, "asymmetry": 0.05, "isotope": "2H", "quadrupole_coupling_size_MHz": 0.201, "highest_NQR_line_MHz": 0.153}, "H2": {"Vzz_1e21_V_per_m2": 2.77, "asymmetry": 0.06, "isotope": "2H", "quadrupole_coupling_size_MHz": 0.191, "highest_NQR_line_MHz": 0.147}, "H3": {"Vzz_1e21_V_per_m2": 2.85, "asymmetry": 0.04, "isotope": "2H", "quadrupole_coupling_size_MHz": 0.197, "highest_NQR_line_MHz": 0.15}, "H4": {"Vzz_1e21_V_per_m2": 2.97, "asymmetry": 0.04, "isotope": "2H", "quadrupole_coupling_size_MHz": 0.205, "highest_NQR_line_MHz": 0.156}, "H5": {"Vzz_1e21_V_per_m2": 2.98, "asymmetry": 0.05, "isotope": "2H", "quadrupole_coupling_size_MHz": 0.206, "highest_NQR_line_MHz": 0.157}, "H6": {"Vzz_1e21_V_per_m2": 2.88, "asymmetry": 0.05, "isotope": "2H", "quadrupole_coupling_size_MHz": 0.199, "highest_NQR_line_MHz": 0.152}, "H7": {"Vzz_1e21_V_per_m2": 2.87, "asymmetry": 0.06, "isotope": "2H", "quadrupole_coupling_size_MHz": 0.198, "highest_NQR_line_MHz": 0.151}, "H8": {"Vzz_1e21_V_per_m2": 2.98, "asymmetry": 0.05, "isotope": "2H", "quadrupole_coupling_size_MHz": 0.206, "highest_NQR_line_MHz": 0.157}, "H9": {"Vzz_1e21_V_per_m2": 2.81, "asymmetry": 0.07, "isotope": "2H", "quadrupole_coupling_size_MHz": 0.194, "highest_NQR_line_MHz": 0.149}, "H10": {"Vzz_1e21_V_per_m2": 2.87, "asymmetry": 0.03, "isotope": "2H", "quadrupole_coupling_size_MHz": 0.199, "highest_NQR_line_MHz": 0.15}, "B": {"Vzz_1e21_V_per_m2": 0.24, "asymmetry": 0.75, "Vzz_axis": "at 42° to its shortest bond (to F)", "isotope": "11B", "quadrupole_coupling_size_MHz": 0.233, "highest_NQR_line_MHz": 0.127}, "O1": {"Vzz_1e21_V_per_m2": -22.1, "asymmetry": 0.64, "isotope": "17O", "quadrupole_coupling_size_MHz": 13.7, "highest_NQR_line_MHz": 3.84}, "O2": {"Vzz_1e21_V_per_m2": -21.9, "asymmetry": 0.69, "isotope": "17O", "quadrupole_coupling_size_MHz": 13.6, "highest_NQR_line_MHz": 3.78}, "N1": {"Vzz_1e21_V_per_m2": 3.77, "asymmetry": 0.33, "isotope": "14N", "quadrupole_coupling_size_MHz": 1.86, "highest_NQR_line_MHz": 1.55}, "N2": {"Vzz_1e21_V_per_m2": 3.89, "asymmetry": 0.38, "isotope": "14N", "quadrupole_coupling_size_MHz": 1.92, "highest_NQR_line_MHz": 1.62}, "N3": {"Vzz_1e21_V_per_m2": -2.36, "asymmetry": 0.11, "isotope": "14N", "quadrupole_coupling_size_MHz": 1.17, "highest_NQR_line_MHz": 0.91}, "F1": {"Vzz_1e21_V_per_m2": 14.7, "asymmetry": 0.09}, "F2": {"Vzz_1e21_V_per_m2": 14.7, "asymmetry": 0.02}}}, "ground_state": {"method": "r²SCAN+rVV10", "program": "dft", "energy_above_hull_meV_per_atom": 343, "magnetic_order": "none"}, "notes_on_the_results": {"notes": ["By Löwdin's projections, B's p orbital along the axis of Vzz holds 0.50 electrons, and the two across it 0.60 each on average. These counts move charge from anions to cations, so they compare only between sites with like neighbours, and to about 0.03 electron. In our tests an imbalance of under 0.2 electron followed the gradient poorly.", "Where the asymmetry is near 1, Vzz's sign and axis say little.", "The remaining notes are on the crystal's structure and ground state.", "Its volume ends 7% smaller than in the measured structure from which it began. The calculation leaves out thermal and zero-point expansion.", "In our tests on crystals of molecules, so narrow a gap in r²SCAN+rVV10 was typically 25 to 40% narrower than HSE06's, which may itself be too narrow."]}, "run_times": {"this_property": ["r²SCAN+rVV10 single point with electric field gradients (66 atoms, 64 k-points): 33 s on 16 vCPUs (Intel Xeon).", "r²SCAN+rVV10 single point (66 atoms, 64 k-points): 60 s on 16 vCPUs (Intel Xeon).", "Together these used 25 vCPU-minutes."]}}